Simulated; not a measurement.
{"formula": "MnAl2Te4", "space_group": "I-42m", "property": "dielectric response", "method": {"name": "r²SCAN+rVV10 finite displacements for the vibrations and the Born charges, by forces and Berry phases, and PBEsol+U (U = 3.9 eV on Mn) perturbation theory for the electronic permittivity, at 0 K, in its magnetic order and averaged over that order's domains", "program": "dft", "known_error": "In our tests on magnetic insulators, nearly all with a U, PBEsol's electronic permittivity on its own structures was typically 17% above the measured one (17 crystals, whose mean errors ran from 5 to 40%), and in CrN, where it stood in as it does here, both permittivities were about 35% above those of one measured film."}, "notes": ["The indices and the reflectance, at normal incidence, hold well below the gap and above the vibrations, and the polarisability is by Clausius and Mossotti's relation. A single permittivity is a mean over directions, and the single index and the reflectance follow from the mean electronic permittivity. The principal indices are listed lowest first, and the birefringence is their spread.", "Tensors have x along a and y in the plane of a and b, and a Born tensor is that of the atom at its site's listed position, with a row for each direction of the field.", "The listed frequencies are harmonic, at Γ and transverse, with each degenerate set given once. Stability away from Γ wasn't calculated.", "The static permittivity is for a cell that keeps its shape, so it leaves out any part from a piezoelectric strain.", "The values leave out spin–orbit coupling.", "The remaining notes are on the crystal's structure and ground state.", "A real form can lie above another if it is made at high pressure or temperature. DFT can also misrank two forms, as r²SCAN puts rutile above anatase, and hcp Co above bcc.", "Without a U, the gap in r²SCAN+rVV10 of a compound with moments on an open d shell can be several times too narrow.", "With spin–orbit coupling a gap in r²SCAN+rVV10 is usually too narrow, so it needn't be nearer the real one than the gap without.", "r²SCAN+rVV10 can choose the wrong magnetic order, or give one to a crystal that really has none."], "caution": "Some of these results are doubtful; see the notes after them.", "structure": {"cell": {"a": 5.928, "c": 12.443}, "sites": [["Mn", "2a", 0, 0, 0], ["Al", "4d", 0, 0.5, 0.25], ["Te", "8i", 0.2306, 0.2306, 0.3783]], "relaxed_in": "r²SCAN+rVV10", "starting_structure": "a calculated one from the Materials Project"}, "values": {"static_permittivity": 9.92, "electronic_permittivity": 7.78, "ionic_permittivity": 2.15, "refractive_index": 2.79, "principal_refractive_indices": [2.784, 2.79, 2.79], "birefringence": 0.006, "reflectance_below_the_gap": 0.223, "electronic_polarisability_Å3_per_formula_unit": 36.2, "static_permittivity_tensor": [[10.1, 0, 0], [0, 10.1, 0], [0, 0, 9.62]], "electronic_permittivity_tensor": [[7.79, 0, 0], [0, 7.79, 0], [0, 0, 7.75]], "born_charges_e": [{"site": "Mn", "mean": 1.78, "tensor": [[1.53, 0, 0], [0, 1.53, 0], [0, 0, 2.28]]}, {"site": "Al", "mean": 2.45, "tensor": [[2.61, -0.36, 0], [0.36, 2.61, 0], [0, 0, 2.13]]}, {"site": "Te", "mean": -1.67, "tensor": [[-1.69, 0.56, -0.36], [0.56, -1.69, -0.36], [-0.37, -0.37, -1.63]]}], "infrared_active_frequencies_cm-1": [61, 83, 86, 188, 195, 272, 303, 355], "permittivity_that_each_adds": [0.1, 0.0, 0.08, 0.33, 0.21, 1.17, 0.05, 0.22], "other_optical_frequencies_cm-1": [83, 102, 137, 141, 285], "highest_polar_longitudinal_frequency_cm-1": 370}, "ground_state": {"method": "r²SCAN+rVV10", "program": "dft", "energy_above_hull_meV_per_atom": 10, "magnetic_order": "antiferromagnetic"}, "notes_on_the_results": {"notes": ["Perturbation theory here doesn't take r²SCAN with spin, so the electronic permittivity is PBEsol+U's, on the same structure. HSE06 gave no electronic permittivity. The response to a field didn't converge with the k-points of our usual mesh, and no finer one was run. So PBEsol stood in for HSE06, with a U of 3.9 eV on Mn. In our tests PBEsol+U's value was 8 to 34% above HSE06's in seven magnets, and 81% in one with a narrow gap, so it doesn't compare well with another crystal's in HSE06.", "Of the 2.15 that the ions add to the mean permittivity, 1.17 comes from the vibration at 272 cm⁻¹ (kinetic energy 83% Al and 17% Te), 0.33 from that at 188 cm⁻¹ (69% Mn and 31% Te) and 0.22 from that at 355 cm⁻¹ (91% Al). The polar vibrations' mean frequency, weighted by what each adds and taken over inverse squares, is 216 cm⁻¹. That leaves out those under 83 cm⁻¹, which together add only 0.10.", "The lowest optical vibration's kinetic energy is 81% Te and 11% Mn, and the highest one's 91% Al.", "With so narrow a gap the electronic permittivity can be far off.", "For comparison, the crystal was relaxed again and calculated wholly in PBEsol, with a U of 3.9 eV on Mn, without dispersion forces. Its volume there is 0.7% smaller. That gives a mean electronic permittivity of 7.97 and a static one of 10.2, with the lowest vibration at 57 cm⁻¹. That relaxation, and any run in PBEsol with phonons or Berry phases, count in this record's times, but not in its values.", "The remaining notes are on the crystal's structure and ground state.", "The crystal lies 10 meV per atom above another structure of this formula, one built by analogy with a form of MnIn₂Te₄, in space group I-4."]}, "run_times": {"this_property": ["r²SCAN+rVV10 finite-difference Γ-point phonons with their ground state (14 atoms, 50 k-points, spin-polarised): 38 min on 16 vCPUs (AMD EPYC).", "r²SCAN+rVV10 single point with Berry-phase polarisation, 22 runs (14 atoms, 5×5×5 k-mesh, spin-polarised): 2.3 to 4.1 min each on 16 vCPUs (AMD EPYC), summing to 78 min.", "HSE06 single point (14 atoms, 15 k-points, spin-polarised): 42 s on 16 vCPUs (AMD EPYC).", "HSE06 DFPT permittivity and Born charges with their ground state (14 atoms, 15 k-points, spin-polarised): 37 min on 32 vCPUs (AMD EPYC).", "PBEsol+U single point (14 atoms, 24 k-points, spin-polarised): 18 s on 4 vCPUs (AMD EPYC).", "PBEsol+U single point, 2 runs (14 atoms, 98 k-points, spin-polarised): 16 to 18 s each on 16 vCPUs (AMD EPYC).", "PBEsol+U single point with band energies, 6 runs (14 atoms, 98 k-points, spin-polarised): from 17 s (bands at 15 k-points) to 37 s (bands at 64 k-points) on 16 vCPUs (AMD EPYC), summing to 2.7 min.", "PBEsol+U DFPT permittivity and Born charges with their ground state (14 atoms, 15 k-points, spin-polarised): 66 s on 16 vCPUs (AMD EPYC).", "PBEsol+U DFPT permittivity and Born charges with their ground state (14 atoms, 64 k-points, 600-point k-mesh for the field's response in a reduced basis, spin-polarised): 12 min on 32 vCPUs (Intel Xeon).", "PBEsol+U relaxation (14 atoms, 24 k-points, spin-polarised, 5 steps): 14 s on 16 vCPUs (AMD EPYC).", "PBEsol+U DFPT Γ-point phonons, permittivity and Born charges with their ground state (14 atoms, 64 k-points, 600-point k-mesh for the field's response in a reduced basis, spin-polarised): 35 min on 32 vCPUs (Intel Xeon).", "Together these used 77 vCPU-hours."]}}